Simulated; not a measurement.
{"formula": "SrFePu2N4", "space_group": "Cmcm", "property": "Bader charges", "method": {"name": "r²SCAN, with Bader's analysis of the density", "program": "our DFT code", "known_error": "In our tests on over 100 crystals, our DFT code's and VASP's mean charges of an element differed by 0.01 e in the median, and by about 0.3 e at most, in perchlorates, where our DFT code's match a calculation with all the electrons."}, "notes": ["A Bader charge is not an oxidation state: in a salt it's usually smaller, and in an alloy it also counts how the atoms share the space.", "Our own script averages the atoms' charges, and gives any maximum of the density on a bond between two like atoms of a non-metal or metalloid to those atoms.", "Electrons between the atoms, as in an electride, count as an atom's unless the density has a maximum there.", "The values leave out spin–orbit coupling.", "The remaining notes are on the crystal's structure and ground state.", "A partly filled 5f shell has several states in r²SCAN, and a calculation can end in one that is up to 0.1 eV per atom above the lowest, with another gap and another ranking of the magnetic orders. In our tests, r²SCAN's volumes for metals with moments on plutonium ran from 6% too small to 10% too large.", "The ground state's moments on plutonium are the spins alone, without the orbital moments that spin–orbit coupling brings. The real moments on plutonium, and their order, may be quite different, and in many such metals they vanish.", "DFT can miss strong correlation in the 5f bands of plutonium, so the real states at the Fermi level may be quite different.", "r²SCAN can give a metal moments that are too large, or that the real one lacks, and can choose the wrong order."], "caution": "The crystal's structure or ground state is in some doubt; see the notes after the results.", "structure": {"cell": {"a": 3.524, "b": 11.688, "c": 11.572}, "sites": [["Sr", "4c", 0, 0.1015, 0.25], ["Fe", "4c", 0, 0.8359, 0.25], ["Pu", "8f", 0, 0.3694, 0.0524], ["N", "4a", 0, 0, 0], ["N", "4c", 0, 0.4219, 0.25], ["N", "8f", 0, 0.2563, 0.6111]], "relaxed_in": "r²SCAN", "starting_structure": "a calculated one from the Alexandria database"}, "values": {"mean_charges_e": {"Sr": 1.49, "Fe": 1.08, "Pu": 1.94, "N": -1.61}, "mean_basin_volumes_Å3": {"Sr": 17.7, "Fe": 10.0, "Pu": 16.9, "N": 14.4}}, "ground_state": {"method": "r²SCAN", "program": "our DFT code", "energy_above_hull_meV_per_atom": 1, "magnetic_order": "antiferromagnetic"}, "notes_on_the_results": {"notes": ["The remaining notes are on the crystal's structure and ground state.", "Without a U, r²SCAN may turn an insulating nitride with moments into a metal: in our tests HSE06 opened a gap of over 0.3 eV in 12 of 40 such metals."]}, "run_times": {"this_property": ["Our DFT code, r²SCAN single point with Bader charges (32 atoms, 180 k-points, spin-polarised): 4.1 min on 16 vCPUs (Intel Xeon)."]}}